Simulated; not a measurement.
{"formula": "RhPt5Zn6", "space_group": "P2/m", "property": "orbital make-up of the electronic states", "method": {"name": "r²SCAN, with Löwdin's projections of the states", "program": "our DFT code", "known_error": "In our tests on 61 crystals, our DFT code and VASP agreed within 0.05 eV on a centre and 1 point on a share nine times in ten, but another choice of orbitals often changes a share by 10 to 60% of itself, and typically moves a centre by 0.1 eV, or by 0.3 for an early metal's d and 0.7 for a metal's p."}, "notes": ["Our DFT code projects the states on free atoms' orbitals, made orthogonal by Löwdin's method, and our own script averages over energy, so counts and shares are approximate.", "A shell's centre is the mean energy of the middle 80% of its filled states, over all its element's atoms, and its marks are the means around their 10% and 90% points. Its count includes its share of the bonds, so a formally empty shell has one too.", "In our tests against measurement (in arXiv:1505.05245 and arXiv:2007.11150), r²SCAN put the d states of Zn and Cd 1.6 to 3.2 eV too high.", "Energies are from the Fermi level, and states are counted down to −12 eV, or −17 for Zn 3d. A shell may have gaps between its marks, so its centre is a mean and needn't be a level. Weight in a distant band can pull a mark far out, and the centre too.", "Densities of states are of both spins, and are converged to about 5%, except beside narrow peaks and in dips. Those at the Fermi level are averaged over about 0.1 eV, so beside a steep edge they take in its tail.", "These states are calculated without spin–orbit coupling, which would split Pt 5d."], "caution": "Some of these results are doubtful; see the notes after them.", "structure": {"cell": {"a": 4.427, "b": 5.775, "c": 6.679, "beta": 100.59}, "sites": [["Rh", "1a", 0, 0, 0], ["Pt", "1b", 0, 0.5, 0], ["Pt", "2m", 0.335, 0, 0.6675], ["Pt", "2n", 0.3322, 0.5, 0.665], ["Zn", "2j", 0.5, 0.2468, 0], ["Zn", "4o", 0.1645, 0.2473, 0.3298]], "relaxed_in": "r²SCAN", "starting_structure": "a calculated one from the Alexandria database"}, "values": {"filled_shells": {"Rh 4d": {"electrons_per_atom": 8.8, "centre_eV": -2.01, "lower_mark_eV": -4.9, "upper_mark_eV": -0.8}, "Pt 5d": {"electrons_per_atom": 9.3, "centre_eV": -3.34, "lower_mark_eV": -6.1, "upper_mark_eV": -1.5}, "Zn 3d": {"electrons_per_atom": 10.0, "centre_eV": -7.28, "lower_mark_eV": -7.8, "upper_mark_eV": -6.2}}, "states_at_the_fermi_level_per_eV_per_atom": 0.24, "mean_states_per_eV_per_atom_in_ranges_from_the_fermi_level": {"−1.5 to 0 eV": 0.6, "−0.3 to 0 eV": 0.27, "0 to 0.3 eV": 0.22, "0 to 1.5 eV": 0.24}, "shares_at_the_fermi_level_percent": {"Pt 5d": 33, "Rh 4d": 16, "Zn 3d": 2, "the rest": 48}, "states_at_the_fermi_level_per_eV_per_atom_of_its_element": {"Rh 4d": 0.48, "Pt 5d": 0.19, "Zn 3d": 0.01}}, "ground_state": {"method": "r²SCAN", "program": "our DFT code", "energy_above_hull_meV_per_atom": 14, "magnetic_order": "none"}, "notes_on_the_results": {"notes": ["Within 1.5 eV of the Fermi level the density of states, per eV and atom and averaged over about 0.1 eV, is highest (1.08) at −1.30 eV. Within 1.5 eV of the Fermi level it is lowest (0.18) at +0.50 eV.", "The rest of the states lies in shells that aren't named, such as most elements' outer s, or in no orbital, as between the atoms. At the Fermi level it is so large that the named shells are a poor description. Most metals' empty p shells aren't projected on, so their neighbours' counts and shares take in part of that weight."]}, "run_times": {"this_property": ["Our DFT code, r²SCAN single point with density of states (12 atoms, 288 k-points, 1,800-point k-mesh for the density of states): 49 s on 16 vCPUs (AMD EPYC)."]}}